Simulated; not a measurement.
{"formula": "C20H30N10P2PtS2", "space_group": "P-1", "property": "band gap under pressure", "method": {"name": "r²SCAN+rVV10, from cells of slightly less and more volume with the shape and atoms relaxed, at 0 K", "program": "dft", "known_error": "In our tests of r²SCAN on nine mostly stiff crystals without moments, the gap's dE/d ln V was on average 1.0 eV from the measured one and its dE/dP 7 meV per GPa, though a soft crystal's error per GPa can be many times that."}, "notes": ["Its molecules, chains or layers are only weakly bound to one another, so the modulus, and any slope per GPa, is rough.", "The slopes leave out spin–orbit coupling, which can change them.", "The remaining notes are on the crystal's structure and ground state.", "In a crystal of molecules, the gap in r²SCAN+rVV10 was typically 35 to 45% narrower than by G₀W₀ in our tests."], "caution": "Some of these results are doubtful; see the notes after them.", "structure": {"cell": {"a": 6.222, "b": 10.017, "c": 11.081, "alpha": 65.35, "beta": 83.03, "gamma": 71.75}, "sites": [["Pt", "1a", 0, 0, 0], ["C", "2i", 0.0298, 0.6102, 0.1128], ["C", "2i", 0.0644, 0.5394, 0.6628], ["C", "2i", 0.1325, 0.2779, 0.6885], ["C", "2i", 0.1657, 0.8996, 0.7428], ["C", "2i", 0.3074, 0.4743, 0.8424], ["C", "2i", 0.3071, 0.858, 0.5584], ["C", "2i", 0.4147, 0.2006, 0.8992], ["C", "2i", 0.4445, 0.3809, 0.6739], ["C", "2i", 0.4515, 0.1805, 0.274], ["C", "2i", 0.4734, 0.1811, 0.3968], ["P", "2i", 0.1238, 0.2071, 0.8717], ["N", "2i", 0.0716, 0.5118, 0.8034], ["N", "2i", 0.127, 0.8941, 0.6285], ["N", "2i", 0.214, 0.4142, 0.6289], ["N", "2i", 0.3702, 0.8617, 0.7965], ["N", "2i", 0.4625, 0.3461, 0.8149], ["H", "2i", 0.0364, 0.6942, 0.3508], ["H", "2i", 0.0225, 0.6293, 0.0085], ["H", "2i", 0.1085, 0.4426, 0.3644], ["H", "2i", 0.1146, 0.6433, 0.6043], ["H", "2i", 0.2068, 0.5791, 0.1413], ["H", "2i", 0.2453, 0.1855, 0.6626], ["H", "2i", 0.2718, 0.8633, 0.4624], ["H", "2i", 0.3151, 0.446, 0.9487], ["H", "2i", 0.2854, 0.2129, 0.231], ["H", "2i", 0.3649, 0.5758, 0.7867], ["H", "2i", 0.3269, 0.2077, 0.4552], ["H", "2i", 0.4427, 0.1737, 1.0035], ["H", "2i", 0.4445, 0.7166, 0.3457], ["H", "2i", 0.4685, 0.8914, 0.1253], ["H", "2i", 0.5026, 0.4822, 0.6168], ["S", "2i", 0.0836, 0.0334, 0.1828]], "relaxed_in": "r²SCAN+rVV10", "starting_structure": "a measured one from the Crystallography Open Database"}, "values": {"gap_slope_with_pressure_meV_per_GPa": -67.9, "gap_slope_with_log_volume_eV": 0.93, "least_direct_gap_slope_with_log_volume_eV": 0.79, "hydrostatic_bulk_modulus_GPa": 13.8}, "ground_state": {"method": "r²SCAN+rVV10", "program": "dft", "energy_above_hull_meV_per_atom": 240, "band_gap_eV": 2.67, "band_gap_with_spin_orbit_eV": 2.64, "magnetic_order": "none"}, "notes_on_the_results": {"notes": ["With 2% less and more volume (steps of 0.02 in ln V), and the shape and atoms relaxed, the pressure changes by +0.30 and −0.25 GPa, which is a bulk modulus of 13.8 GPa. Each 1% of volume changes a by 0.36%, b by 0.26% and c by 0.33%, and the angles too.", "The r²SCAN+rVV10 gap changes by −20 meV when squeezed and by +18 meV when stretched, so dE/d ln V is 0.93 eV and dE/dP is −67.9 meV per GPa.", "The least direct gap changes by −15 meV when squeezed and by +16 meV when stretched, so its dE/d ln V is 0.79 eV and its dE/dP is −57.3 meV per GPa.", "A slope of under 1 eV in the volume is within the method's error, so even its sign is unsure."]}, "run_times": {"this_property": ["r²SCAN+rVV10 relaxation in a fixed cell, 11 runs (65 atoms, 72 k-points): from 14 s (1 step) to 3.4 min (10 steps) on 16 vCPUs, summing to 20 min.", "r²SCAN+rVV10 single point with band energies, 3 runs (65 atoms, 24 k-points, bands at 82 k-points): 15 to 16 s each on 16 vCPUs (AMD EPYC), summing to 47 s.", "Together these used 5.7 vCPU-hours."]}}